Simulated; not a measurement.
{"title": "The resistivity that dilute B adds to TaSi2", "method": "Plane-wave PAW DFT in our DFT code, at 570 eV with a Fermi–Dirac smearing of 0.1 eV. In a small cell of 72 sites, r²SCAN relaxed each defect from one or more shaken starts with no symmetry, and the lowest end was searched for lower electronic and magnetic states in each functional but LAK, which is run without spin, and only where r²SCAN finds no moment. A moment that gains under 0.01 eV is dropped. That form, and up to two within 0.2 eV of it, were then relaxed with their symmetry held in a large cell of 243 sites at the crystal's own lattice, which chose between them. The resistivity is that of a lone defect in the infinite metal, to all orders in the large cell's self-consistent potential (on 3×3×3 k-points), and is averaged over its equivalent sites and orientations. One at.% is one defect for each 100 of the crystal's atoms. At the Ta site, a separate search in that small cell began with the guest in holes beside the empty site, or in the place of an unlike neighbour that had moved onto it. A few of its lowest new ends were further starts, and were ranked in the large cell too. One is taken if it's lower by about 0.02 eV or more. At the Ta site, a lower form of another sort, with the guest well off that site or a host atom off its own, is given separately, as a pair. Its gain is from the final runs, while the energies of the next lowest ends are the relaxations', so the two can differ. PBEsol, RPBE and LAK take the same structure, scaled to their own volume of the crystal. It's the cold, dilute limit, with no phonons, clusters or Kondo effect, and with no spin–orbit coupling unless that is named.", "our tests": "In our r²SCAN tests on about ten symmetric defects in six good metals, a denser mesh or a smearing of 0.04 eV changed the resistivity by at most 2%, and a cell of half the size by at most 4% (or 5% for one very weak scatterer). On 28 impurities' places, about twice as many fresh starts of the same kinds found nothing lower by more than about 0.01 eV, but other kinds of start often did. The functionals' spread is no bound on the error. Every guest between the sites also had a separate search, which began with it in a host atom's place. That found a lower form for about one in twelve, all in compounds, and their records give that form or tell of it. About half of all the guests between the sites also had a wider search in VASP, which led to a form lower than ours for about 4% of them, so some of the rest probably have one too. Where H, B, C, N, O, F, P, S, Cl or Ar stands for a host atom, it was also searched from farther off that site. That found a lower form or pair at about one site in five, as their records say. Other guests had that search only in a few roomy hosts. About 600 of the searched sites also had a wider search in VASP, which led to a still lower form or pair at about 4% of them, so some of the rest probably have one too.", "lab check": "This method passed its lab check on elemental metals. The main method differed from the measured residual resistivities of 67 solutes and vacancies, in 12 elemental metals, by 30% on average, where our limit for passing is 35%. The 6 vacancies were off by a factor of 1.6 on average (5 too high), and the 12 solutes in cobalt by a factor of 1.6 on average (11 too low). The worst was a magnetic solute, too low by a factor of 4.9 in r²SCAN, but within a quarter in three other functionals. The main method differed from 6 less certain values, among them Ru's only two, by a factor of 2.3 on average. We found no measurement for Rh, Ir or a compound.", "host": {"formula": "TaSi2", "structure": "C40", "space group": "P6_222 (180)", "a, b and c in r²SCAN, Å": [4.776, 4.776, 6.56]}, "defects": [{"defect": "B between the sites", "the added resistivity in the dilute limit, in µΩ·cm per at.%, as a mean over directions": {"r²SCAN": 30.2, "PBEsol": 30.1, "RPBE": 30.6, "LAK": 30.5}, "the methods' range, as % of their mean": 2, "that resistivity along each axis, in r²SCAN": {"a": 36.0, "c": 18.7}, "that resistivity from the small cell, in r²SCAN": {"relaxed": 30.9, "relaxed, with spin–orbit coupling": 33.3}, "the relaxed defect, in r²SCAN": {"nearest atoms' distances from it, Å (and those of their sites in the perfect crystal)": ["4 Si at 2.01 (1.71)"], "largest move of a host atom, Å": 0.33, "swelling of the crystal at a fixed number of sites, Å³, from the stress": 5.6, "Bader charge, e": -2.37, "host atoms' median Bader charges, e": {"Ta": 0.94, "Si": -0.47}}, "search": {"starts": 7, "of which ended in this form": 3, "next lowest ends, in r²SCAN": [{"eV higher, in the small cell": 0.8, "nearest atoms": {"Si": 4}, "shortest distance, Å": 2.03}]}}, {"defect": "B off the middle of the Ta site", "the added resistivity in the dilute limit, in µΩ·cm per at.%, as a mean over directions": {"r²SCAN": 62.6, "PBEsol": 61.5, "RPBE": 62.5, "LAK": 62.2}, "the methods' range, as % of their mean": 2, "that resistivity along each axis, in r²SCAN": {"a": 76.2, "c": 35.5}, "that resistivity from the small cell, in r²SCAN": {"relaxed": 60.8, "with the host's atoms left on their sites": 57.9, "relaxed, with spin–orbit coupling": 63.2}, "the relaxed defect, in r²SCAN": {"nearest atoms' distances from it, Å (and those of their sites in the perfect crystal)": ["1 Si at 1.97 (1.61)", "2 Si at 2.33 (2.39)", "2 Si at 2.38 (2.58)"], "largest move of a host atom, Å": 0.35, "distance from the site's middle, Å": 1.21, "swelling of the crystal at a fixed number of sites, Å³, from the stress": -2.9, "Bader charge, e": -1.1, "host atoms' median Bader charges, e": {"Ta": 0.94, "Si": -0.47}}, "search": {"starts": 7, "of which ended in this form": 4, "next lowest ends, in r²SCAN": [{"eV higher, in the small cell": 0.47, "nearest atoms": {"Si": 4}, "shortest distance, Å": 2.01}, {"eV higher, in the small cell": 0.49, "nearest atoms": {"Si": 4, "Ta": 1}, "shortest distance, Å": 1.98}, {"eV higher, in the small cell": 0.8, "nearest atoms": {"Si": 4}, "shortest distance, Å": 1.98}]}, "doubts": ["Some of these results are doubtful; see the notes after them."], "notes_on_the_results": {"doubts": ["In r²SCAN it's only metastable, since the same atoms are 0.93 eV lower as a pair: B in a hole 2.7 Å from a vacancy on the Ta site."]}}, {"defect": "B on the Si site", "the added resistivity in the dilute limit, in µΩ·cm per at.%, as a mean over directions": {"r²SCAN": 5.12, "PBEsol": 4.91, "RPBE": 4.82, "LAK": 5.03}, "the methods' range, as % of their mean": 6, "that resistivity along each axis, in r²SCAN": {"a": 6.23, "c": 2.89}, "that resistivity from the small cell, in r²SCAN": {"relaxed": 5.05, "with the host's atoms left on their sites": 5.34, "relaxed, with spin–orbit coupling": 5.2}, "the relaxed defect, in r²SCAN": {"nearest atoms' distances from it, Å (and those of their sites in the perfect crystal)": ["2 Si at 2.43 (2.55)", "1 Si at 2.51 (2.62)", "2 Ta at 2.54 (2.60)", "2 Ta at 2.70 (2.72)", "1 Ta at 2.78 (2.83)", "2 Si at 2.80 (2.83)"], "largest move of a host atom, Å": 0.12, "swelling of the crystal at a fixed number of sites, Å³, from the stress": -5.7, "Bader charge, e": -0.77, "host atoms' median Bader charges, e": {"Ta": 0.94, "Si": -0.47}}, "search": {"starts": 7, "of which ended in this form": 6, "next lowest ends, in r²SCAN": [{"eV higher, in the small cell": 3.59, "nearest atoms": {"Si": 3, "Ta": 2}, "shortest distance, Å": 2.0}]}}], "lower pairs": [{"defect": "B in a hole 2.7 Å from a vacancy on the Ta site", "the added resistivity in the dilute limit, in µΩ·cm per at.%, as a mean over directions": {"r²SCAN": 75.9, "PBEsol": 74.6, "RPBE": 74.5, "LAK": 74.3}, "the methods' range, as % of their mean": 2, "its energy less that of B off the middle of the Ta site, which has the same atoms, eV": {"r²SCAN": -0.93, "PBEsol": -0.6, "RPBE": -0.75}, "that resistivity along each axis, in r²SCAN": {"a": 91.6, "c": 44.5}, "that resistivity from the small cell, in r²SCAN": {"relaxed": 74.1, "with the host's atoms left on their sites": 79.7, "relaxed, with spin–orbit coupling": 73.2}, "the relaxed defect, in r²SCAN": {"nearest atoms' distances from it, Å (and those of their sites in the perfect crystal)": ["1 Si at 1.98 (1.65)", "1 Si at 1.99 (1.69)", "1 Si at 2.00 (1.76)", "1 Si at 2.01 (1.73)"], "largest move of a host atom, Å": 0.38, "distance from the site's middle, Å": 2.67, "swelling of the crystal at a fixed number of sites, Å³, from the stress": 2.3, "Bader charge, e": -2.43, "host atoms' median Bader charges, e": {"Ta": 0.94, "Si": -0.47}}, "search": {"starts": 8, "of which ended in this form": 1, "next lowest ends, in r²SCAN": [{"eV higher, in the large cell": 0.91, "nearest atoms": {"Si": 5}, "shortest distance, Å": 1.97}]}}], "where it sits": {"about": "Each place's energy over the lowest one's, in eV, with any host atom that it replaces returned to the crystal. Vibrations are left out, and this doesn't say how much dissolves. The energies depend on the host's chemical potentials, and are given at the two outer bounds, where one of its own point defects costs nothing. A compound that forms a second phase first can stop an eV or more short of either. A functional is left out if those defects lack it, or if in it they would form by themselves. A place that is lowest at both bounds is lowest at any composition, and otherwise these don't settle it. From the small cell to the large one, the difference between the host's two chemical potentials moves in r²SCAN by about 0.3 eV at the bound that is rich in Si, so these energies may not have converged.", "at the bound that is rich in Ta": {"between the sites": {"r²SCAN": 1.25, "PBEsol": 1.34, "RPBE": 1.3}, "off the middle of the Ta site": {"r²SCAN": 5.68, "PBEsol": 5.55, "RPBE": 5.22}, "on the Si site": {"r²SCAN": 0.0, "PBEsol": 0.0, "RPBE": 0.0}, "in a hole 2.7 Å from a vacancy on the Ta site": {"r²SCAN": 4.76, "PBEsol": 4.95, "RPBE": 4.47}}, "at the bound that is rich in Si": {"between the sites": {"r²SCAN": 0.65, "PBEsol": 0.53, "RPBE": 0.58}, "off the middle of the Ta site": {"r²SCAN": 0.93, "PBEsol": 0.6, "RPBE": 0.75}, "on the Si site": {"r²SCAN": 1.48, "PBEsol": 1.27, "RPBE": 1.16}, "in a hole 2.7 Å from a vacancy on the Ta site": {"r²SCAN": 0.0, "PBEsol": 0.0, "RPBE": 0.0}}, "halfway between those": {"between the sites": {"r²SCAN": 0.21, "PBEsol": 0.3, "RPBE": 0.36}, "off the middle of the Ta site": {"r²SCAN": 2.57, "PBEsol": 2.44, "RPBE": 2.4}, "on the Si site": {"r²SCAN": 0.0, "PBEsol": 0.0, "RPBE": 0.0}, "in a hole 2.7 Å from a vacancy on the Ta site": {"r²SCAN": 1.64, "PBEsol": 1.84, "RPBE": 1.66}}}, "series": ["The resistivity of B between the sites in conductors for wiring", "The resistivity of foreign atoms between the sites of TaSi2", "The resistivity of B in place of an atom in conductors for wiring", "The resistivity of foreign atoms on the Ta site of TaSi2", "The resistivity of foreign atoms on the Si site of TaSi2", "The resistivity of B paired with a vacancy or a displaced atom in conductors for wiring"], "structures, in r²SCAN": {"crystal": {"primitive vectors, Å": [[4.7755, 0.0, 0.0], [-2.3878, 4.1357, 0.0], [0.0, 0.0, 6.5604]], "atoms, Å": ["Ta -1.1939 2.0679 1.0934", "Ta 1.1939 2.0679 5.467", "Ta 2.3878 0 3.2802", "Si 2.3878 2.8239 3.2802", "Si -1.2517 3.4798 5.467", "Si 1.2517 3.4798 1.0934", "Si 0 1.3119 3.2802", "Si 3.6394 0.6559 5.467", "Si 1.1361 0.6559 1.0934"], "supercell, in primitive vectors": [[3, 0, 0], [0, 3, 0], [0, 0, 3]]}, "B between the sites": {"place in the crystal, Å": [0.0, 0.0, 0.0], "nearest atoms, from there": ["B 0 0 0", "Si 1.27 0.891 1.277", "Si 1.27 -0.891 -1.277", "Si -1.27 0.891 -1.277", "Si -1.27 -0.891 1.277", "Ta -1.164 2.05 1.097", "Ta 1.164 2.05 -1.097", "Ta 1.164 -2.05 1.097", "Ta -1.164 -2.05 -1.097", "Si -0.027 1.323 3.325", "Si 0.027 1.323 -3.325", "Si 0.027 -1.323 3.325", "Si -0.027 -1.323 -3.325", "Si 3.641 0.657 -1.098", "Si 3.641 -0.657 1.098", "Si -3.641 0.657 1.098", "Si -3.641 -0.657 -1.098", "Si 1.256 3.509 1.09", "Si -1.256 3.509 -1.09", "Si -1.256 -3.509 1.09", "Si 1.256 -3.509 -1.09", "Ta 2.397 -0.022 3.314", "Ta 2.397 0.022 -3.314", "Ta -2.397 0.022 3.314", "Ta -2.397 -0.022 -3.314"]}, "B off the middle of the Ta site": {"place in the crystal, Å": [-1.194, 2.068, 1.093], "nearest atoms, from there": ["B -1.047 -0.604 0", "Si -1.044 0.657 2.021", "Si 0.047 -1.233 -2.021", "Si 1.17 -0.633 2.136", "Si 0.037 1.33 -2.136", "Si -2.273 1.375 0", "Si 0.054 -2.656 0", "Si 2.309 -1.361 -0.016", "Si -0.024 2.681 0.016", "Si 2.427 1.401 0", "Ta -1.227 -2.015 2.116", "Ta -2.358 -0.055 -2.116", "Si -2.749 -1.587 0", "Ta 2.402 0.011 -2.216", "Ta 1.21 2.075 2.216", "Si -2.313 2.686 -2.185", "Si 1.169 -3.346 2.185", "Si -1.181 3.39 2.192", "Si 2.345 -2.717 -2.192", "Si 3.579 0.765 2.186", "Si 2.452 2.717 -2.186", "Si -3.636 -0.739 2.197", "Si -2.458 -2.779 -2.197", "Si 0.062 -1.402 4.347", "Si -1.184 0.755 -4.347", "Si -0.058 1.411 4.374", "Si 1.193 -0.756 -4.374"]}, "B on the Si site": {"place in the crystal, Å": [2.388, 2.824, 3.28], "nearest atoms, from there": ["B 0 0.002 0", "Si -1.082 0.621 -2.091", "Si 1.082 0.621 2.091", "Si 0 2.516 0", "Ta -1.173 -0.741 2.122", "Ta 1.173 -0.741 -2.122", "Ta -2.378 1.289 0.013", "Ta 2.378 1.289 -0.013", "Ta 0 -2.78 0", "Si -2.369 -1.492 -0.02", "Si 2.369 -1.492 0.02", "Si -1.135 1.969 2.185", "Si 1.135 1.969 -2.185", "Si 1.255 -2.167 2.183", "Si -1.255 -2.167 -2.183", "Ta -1.19 3.376 -2.175", "Ta 1.19 3.376 2.175", "Ta -3.583 -0.757 -2.186", "Ta 3.583 -0.757 2.186", "Si -1.248 -3.477 2.179", "Si 1.248 -3.477 -2.179", "Si -3.64 0.654 2.186", "Si 3.64 0.654 -2.186", "Si -1.139 0.646 4.356", "Si 1.139 0.646 -4.356", "Ta -1.195 -0.751 -4.358", "Ta 1.195 -0.751 4.358"]}, "B in a hole 2.7 Å from a vacancy on the Ta site": {"place of the site that lost its atom, Å": [-1.194, 2.068, 1.093], "nearest atoms, from there": ["Si 1.122 -0.663 2.107", "Si -1.059 0.599 2.167", "Si 0.012 -1.34 -2.101", "Si 0.109 1.116 -2.248", "Si -2.368 1.093 0.203", "Si 2.258 -1.391 -0.017", "Si 0.076 -2.652 0.034", "B -1.249 2.08 -1.118", "Si 2.418 1.377 0.006", "Si -2.427 -1.445 -0.005", "Si 0.059 2.874 0.172", "Ta -2.357 0.014 -2.202", "Ta 1.217 2.05 2.24", "Ta 2.416 -0.007 -2.212", "Ta -1.203 -2.092 2.228", "Si 2.344 -2.725 -2.192", "Si 1.191 -3.393 2.199", "Si -1.212 3.389 2.223", "Si 2.445 2.71 -2.182", "Si -2.443 -2.717 -2.19", "Si 3.582 0.752 2.184", "Si -3.586 -0.783 2.204", "Si -2.478 2.977 -2.383", "Si 0.08 -1.414 4.375", "Si 1.191 -0.782 -4.376", "Si -0.067 1.41 4.392", "Si -1.193 0.76 -4.392", "Ta -0.023 4.123 -2.193", "Ta -2.358 4.117 0.009"]}}, "run_times": ["r²SCAN relaxation of the perfect crystal in our DFT code (9 atoms): 12 s on 8 vCPUs (AMD EPYC).", "r²SCAN relaxations from several starts, without symmetry, in our DFT code, 4 runs (72 to 73 atoms): 471 to 2,088 s each on 16 vCPUs (AMD EPYC, Intel Xeon).", "r²SCAN search for lower electronic states in our DFT code, 4 runs (72 to 73 atoms): 674 to 1,081 s each on 16 vCPUs (AMD EPYC 9755, Intel Xeon, Intel Xeon 6975P-C).", "PBEsol stresses of the perfect crystal, for its volume, in our DFT code (9 atoms): 28 s on 8 vCPUs (AMD EPYC).", "PBEsol search for lower electronic states in our DFT code, 4 runs (72 to 73 atoms): 159 to 462 s each on 16 vCPUs (AMD EPYC, AMD EPYC 9755, Intel Xeon).", "RPBE stresses of the perfect crystal, for its volume, in our DFT code (9 atoms): 27 s on 8 vCPUs (AMD EPYC).", "RPBE search for lower electronic states in our DFT code, 4 runs (72 to 73 atoms): 193 to 481 s each on 16 vCPUs (AMD EPYC, AMD EPYC 9755, Intel Xeon, Intel Xeon 6975P-C).", "r²SCAN relaxation in our DFT code (244 atoms): 680 s on 16 vCPUs (Intel Xeon).", "r²SCAN residual resistivity in our DFT code, 10 runs (72 to 244 atoms): 235 to 1,642 s each on 16 vCPUs (AMD EPYC 9755, Intel Xeon, Intel Xeon 6975P-C).", "PBEsol residual resistivity in our DFT code, 3 runs (243 to 244 atoms): 785 to 924 s each on 16 vCPUs (Intel Xeon, Intel Xeon 6975P-C, Intel Xeon Platinum 8488C).", "RPBE residual resistivity in our DFT code, 3 runs (243 to 244 atoms): 529 to 1,274 s each on 16 vCPUs (AMD EPYC, Intel Xeon, Intel Xeon 6975P-C).", "LAK stresses of the perfect crystal, for its volume, in our DFT code (9 atoms): 35 s on 8 vCPUs (AMD EPYC).", "LAK residual resistivity in our DFT code (244 atoms): 647 s on 16 vCPUs (Intel Xeon).", "r²SCAN+SOC residual resistivity in our DFT code (73 atoms): 1,683 s on 16 vCPUs (AMD EPYC 9755).", "r²SCAN single point on the perfect supercell in our DFT code, 2 runs (72 to 243 atoms): 21 to 67 s each on 16 vCPUs (AMD EPYC).", "PBEsol single point on the perfect supercell in our DFT code (243 atoms): 89 s on 16 vCPUs (AMD EPYC).", "RPBE single point on the perfect supercell in our DFT code (243 atoms): 66 s on 16 vCPUs (AMD EPYC).", "r²SCAN stresses of the perfect crystal, for its volume, in our DFT code (9 atoms): 31 s on 8 vCPUs (AMD EPYC).", "r²SCAN relaxation in our DFT code, in which at least one calculation stopped for want of memory, 3 runs: 291 to 537 s each on 16 vCPUs (AMD EPYC, Intel Xeon 6975P-C).", "r²SCAN relaxation in our DFT code, 2 runs (243 atoms): 645 to 795 s each on 32 vCPUs (AMD EPYC).", "LAK residual resistivity in our DFT code, in which at least one calculation stopped for want of memory, 3 runs: 155 to 324 s each on 16 vCPUs (AMD EPYC, Intel Xeon).", "LAK residual resistivity in our DFT code, 3 runs (243 atoms): 34 to 44 s each on one H100.", "r²SCAN+SOC residual resistivity in our DFT code, in which at least one calculation stopped for want of memory, 3 runs: 109 to 192 s each on 16 vCPUs (Intel Xeon).", "r²SCAN+SOC residual resistivity in our DFT code (72 atoms): 1,344 s on 32 vCPUs (Intel Xeon).", "r²SCAN+SOC residual resistivity in our DFT code, 2 runs (72 atoms): 51 to 59 s each on one H100.", "r²SCAN relaxation in our DFT code (243 atoms): 33 s on one H100.", "r²SCAN residual resistivity in our DFT code, in which at least one calculation stopped for want of memory: 466 s on 16 vCPUs (AMD EPYC).", "r²SCAN residual resistivity in our DFT code (243 atoms): 38 s on one H100.", "PBEsol residual resistivity in our DFT code, in which at least one calculation stopped for want of memory: 381 s on 16 vCPUs (AMD EPYC).", "PBEsol residual resistivity in our DFT code (243 atoms): 35 s on one H100.", "RPBE residual resistivity in our DFT code, in which at least one calculation stopped for want of memory: 220 s on 16 vCPUs (AMD EPYC).", "RPBE residual resistivity in our DFT code (243 atoms): 39 s on one H100."]}